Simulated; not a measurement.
{"formula": "LiCrSnCl6", "space_group": "P-31c", "property": "magnetic ordering temperature, exchange couplings and magnons", "method": {"name": "r²SCAN+U (U = 1 eV on Cr) fit to collinear orders' energies, with a classical Monte Carlo", "program": "The DFT code and UppASD 6.0.2", "known_error": "On oxides and fluorides with a U it was mostly too low, and came within a quarter of the measured ordering temperature for 7 of 9 in our first test but only 1 of 11 in a second, where it gave 0.1 to 2 times the measured one, and it was far too high for a ferromagnetic iodide."}, "notes": ["These values belong to the calculated collinear order, which may well not be the real one, and another order would have others.", "The couplings are from the energies of collinear orders, with the relaxed crystal held. 9 runs were made, in cells of up to 36 atoms. The k-meshes have 12 to 32 points.", "The Curie–Weiss temperature is much rougher than an ordering temperature, and can have the wrong sign where couplings compete.", "A coupling's neighbours are the number of such pairs that an atom of its first site has, on average.", "With the same couplings, quantum spins S would have mean-field and Curie–Weiss temperatures (S + 1)/S times as large as these classical ones.", "With a U the couplings and magnons may still be too strong. Classical spins order too low, which can hide that in the temperature.", "The values leave out spin–orbit coupling.", "The remaining notes are on the crystal's structure and ground state.", "In our tests on five chlorides and bromides, the gap in r²SCAN with a U was up to 1.5 eV too narrow.", "r²SCAN+U can choose the wrong magnetic order, or give one to a crystal that really has none."], "caution": "Some of these results are doubtful; see the notes after them.", "values": {"neel_temperature_K": null, "mean_field_temperature_K": null, "curie_weiss_temperature_K": -7.1, "model_keeps_the_order": null, "magnon_bandwidth_meV": null, "mean_spins_with_what_they_induce_μB": {"Cr": 3.0}, "chief_couplings": [{"pair": "Cr–Cr", "distance_Å": 6.37, "neighbours": 6, "spins": "67% opposed", "J_meV": -0.25}, {"pair": "Cr–Cr", "distance_Å": 7.06, "neighbours": 6, "spins": "67% opposed", "J_meV": -0.05}]}, "structure": {"cell": {"a": 6.373, "c": 12.058}, "sites": [["Li", "2c", "1/3", "2/3", 0.25], ["Cr", "2d", "2/3", "1/3", 0.25], ["Sn", "2b", 0, 0, 0], ["Cl", "12i", 0.02, 0.3729, 0.6371]], "relaxed_in": "r²SCAN+U (U = 1 eV on Cr)", "starting_structure": "a calculated one from the Alexandria database"}, "ground_state": {"method": "r²SCAN+U", "program": "dft", "energy_above_hull_meV_per_atom": 35, "magnetic_order": "antiferromagnetic"}, "notes_on_the_results": {"notes": ["They are fitted to E = −Σ J e·e over pairs of unit vectors, so a positive J favours parallel spins. There are 2 couplings, out to 7.1 Å, which take in those of longer bonds. The fit misses the energies by 0.06 meV per spin, where those energies span 1.3 meV per spin. So large a misfit could hide weak couplings that matter, so the results are rough.", "All of one atom's couplings add up to: Cr +0.61 meV. In such a sum each counts as positive where it favours this order. In the model, parallel spins lie 1.2 meV per spin above this order, with the structure held.", "Cooled in UppASD, the model ends in a spiral or canted state, 0.08 meV per spin below this order. That gain is 20.8% of the cooled state's energy. In that state the Cr–Cr pairs at 6.37 Å that are parallel in this order have a mean cosine of −0.65, and the Cr–Cr pairs at 6.37 Å that are opposed in this order have a mean cosine of −0.42. The gain is under twice what the fit misses its own energies by, so it doesn't show which state is really lower.", "In a classical Monte Carlo (UppASD) the cooled state orders at 0.97 K, against 2.9 K in mean field. Since that state isn't the collinear order that was calculated, neither of its temperatures is given as a value. In two directions or three the order has next to no stiffness against a slow twist, since its couplings are weak there, or cancel. The Monte Carlo's figure then rests on what little holds the order together, and on the shape of the sample that was simulated, so it isn't given as a value. Whether and where the real crystal orders would also depend on quantum fluctuations and on the anisotropy, which is left out."]}, "run_times": {"this_property": ["r²SCAN+U single point, 7 runs (36 atoms, spin-polarised): from 5 s (16 k-points) to 15 s (12 k-points) on 16 vCPUs, summing to 64 s.", "r²SCAN+U single point, 2 runs (18 atoms, 32 k-points, spin-polarised): 11 to 13 s each on 4 vCPUs (AMD EPYC).", "UppASD, classical Heisenberg Monte Carlo temperature scan with the model's ground state (4 spins and 24 couplings per cell, supercells of some thousands of spins): 77 s on 16 vCPUs (AMD EPYC).", "Together these used 39 vCPU-minutes."]}}